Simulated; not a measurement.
{"formula": "Fe2IrPt", "space_group": "I4/mmm", "property": "Bader charges", "method": {"name": "r²SCAN, with Bader's analysis of the density", "program": "our DFT code", "known_error": "In our tests on over 100 crystals, our DFT code's and VASP's mean charges of an element differed by 0.01 e in the median, and by about 0.3 e at most, in perchlorates, where our DFT code's match a calculation with all the electrons."}, "notes": ["A Bader charge is not an oxidation state: in a salt it's usually smaller, and in an alloy it also counts how the atoms share the space.", "Our own script averages the atoms' charges, and gives any maximum of the density on a bond between two like atoms of a non-metal or metalloid to those atoms.", "Electrons between the atoms, as in an electride, count as an atom's unless the density has a maximum there.", "The values leave out spin–orbit coupling.", "The remaining notes are on the crystal's structure and ground state.", "r²SCAN puts the magnetic metals Cr, Fe and Co too low in energy beside many of their compounds, so one that has been made can seem unstable, most of all where that element is among its competing phases.", "r²SCAN can give a metal moments that are too large, or that the real one lacks, and can choose the wrong order."], "values": {"mean_charges_e": {"Fe": 0.81, "Ir": -0.76, "Pt": -0.85}, "mean_basin_volumes_Å3": {"Fe": 9.6, "Ir": 17.6, "Pt": 17.5}}, "structure": {"cell": {"a": 3.94, "c": 7.006}, "sites": [["Fe", "4d", 0, 0.5, 0.25], ["Ir", "2a", 0, 0, 0], ["Pt", "2b", 0, 0, 0.5]], "relaxed_in": "r²SCAN", "starting_structure": "a calculated one from the Alexandria database"}, "ground_state": {"method": "r²SCAN", "program": "our DFT code", "energy_above_hull_meV_per_atom": 5, "magnetic_order": "antiferromagnetic"}, "run_times": {"this_property": ["Our DFT code, r²SCAN single point with Bader charges (4 atoms, 3,888 k-points, spin-polarised): 89 s on 4 vCPUs (AMD EPYC)."]}}